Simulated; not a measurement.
{"material": "amorphous Si₅₄C₂₇H₁₉ at 2.405 g/cm³", "family": "covalent amorphous films", "design": {"base": "Si", "second": "C", "second_percent": 27, "third": "H", "third_percent": 19, "fourth": null, "fourth_percent": 0, "packing": 102}, "nominal_atomic_percent": {"C": 27.0, "H": 19.0, "Si": 54.0}, "method": "One cell of this glass, which learned potentials quenched from the melt and DFT then relaxed. One cell's values scatter about the glass's. Springs hindered gas molecules from forming while it was hot, and where there is Si they also hinder any O from bonding to C or H. The density is an input. So fast a quench leaves far more dangling bonds than a real film has, and the composition may really crystallise or unmix. VASP then calculated the cells in r²SCAN+rVV10 at one k-point, without spin. A cell counts as relaxed if no force is over 0.15 eV/Å. A learned potential proposes how the ions follow a strain or a field, and directions in which it slides are pinned. That can leave one cell's modulus a fifth too high. The moduli are Voigt's averages, an upper bound. Neighbours are counted within 0.4 Å of the sum of their covalent radii but not across four-membered rings, and their means are over the atoms other than hydrogen. The mean bond length averages each kind of bond's median, and leaves out bonds to hydrogen. The formation energy is from the elements' crystals and molecules, whose runs had their own cutoff and k-meshes, with no correction. The electrons' responses are plain r²SCAN's. The spectrum is of independent electrons on a finer mesh, with the empty bands raised by HSE06's shift. The index is at 633 nm, from ε∞ in a finite field, with that spectrum's dispersion. A defect's absorption can pull a cell's index below √ε∞.", "check_against_measurements": {"summary": "Against measurements on deposited films, at their measured densities, this method's mean error, and its root-mean-square error in a change, were: Young's modulus 15% high and 31% (9 cases, and 4 with no value); index 31% high and 76% (10 cases, and 7 with no value); dielectric constant κ 4% low and 23% (13 cases, and 1 with no value). Over amorphous materials of all sorts, they were 1% high and 2% for 50 bond lengths, and 1% high and 13% for 53 coordination numbers. The index did no better than predicting no change. No formation energy or thermal conductivity was compared.", "properties": {"Young's modulus": {"bar": "missed, with an error in a change of 31%, against a bar of 22% and 143% for predicting no change", "least_change_taken_as_resolved": "37%"}, "dielectric constant κ": {"bar": "missed, with an error in a change of 23%, against a bar of 15% and 40% for predicting no change", "least_change_taken_as_resolved": "27%"}, "mean bond length": {"bar": "missed, with an error in a change of 2.7% among films, against a bar of 2% and 22% for predicting no change", "least_change_taken_as_resolved": "4%"}, "mean coordination number": {"bar": "missed, with an error in a change of 13% (15% among films), against a bar of 10% and 69% for predicting no change", "least_change_taken_as_resolved": "17%"}}, "failed": {"refractive index": "an error in a change of 76%, against a bar of 3.5% and 18% for predicting no change"}}, "atoms_in_the_cell": {"C": 32, "H": 22, "Si": 64}, "density_g_per_cm3": 2.405, "youngs_modulus_gpa": 134.299, "mean_coordination": 3.969, "mean_bond_length_angstrom": 2.093, "formation_energy_ev_per_atom": 0.223, "pressure_gpa": -0.07, "bulk_modulus_gpa": 84.543, "shear_modulus_gpa": 54.361, "hse06_gap_between_levels_at_gamma_ev": 0.317, "failures": ["It gave no response to a field. Its ε∞ was very uneven or far too large, as a level in the gap can make it, and is left out."], "structure_from_the_learned_potential": {"cubic_cell_side_angstrom": 11.502, "positions_angstrom": {"C": [[10.144, 2.716, 8.4], [10.275, 1.212, 2.505], [7.317, 0.222, 7.289], [5.102, 8.805, 9.91], [4.096, 7.783, 2.162], [3.274, 8.155, 7.776], [1.554, 9.193, 1.149], [11.428, 0.523, 10.195], [8.986, 0.439, 2.412], [7.636, 2.918, 5.67], [4.109, 11.465, 7.613], [10.407, 10.939, 7.615], [2.814, 1.987, 5.384], [11.008, 5.467, 8.503], [5.744, 0.124, 4.824], [3.25, 10.197, 3.568], [9.304, 0.044, 4.874], [5.759, 0.259, 10.068], [8.623, 2.492, 8.746], [0.473, 7.742, 10.266], [9.373, 8.263, 9.158], [5.538, 2.43, 7.742], [0.244, 8.049, 7.248], [4.331, 10.603, 0.843], [2.91, 6.931, 2.599], [0.86, 3.771, 6.494], [8.271, 0.247, 3.76], [2.457, 10.387, 9.8], [11.051, 10.589, 10.558], [1.915, 10.465, 6.425], [1.483, 1.426, 8.087], [0.577, 9.999, 2.03]], "H": [[8.322, 0.952, 1.714], [0.678, 9.765, 3.091], [10.115, 10.895, 4.524], [4.685, 8.017, 3.061], [10.677, 1.433, 1.517], [11.046, 0.699, 3.073], [9.166, 10.954, 1.965], [9.778, 1.009, 5.079], [8.569, 1.622, 9.417], [11.035, 9.823, 1.771], [3.108, 5.862, 2.617], [10.091, 2.166, 3.0], [3.117, 1.483, 4.453], [5.216, 1.991, 6.782], [0.123, 1.352, 5.272], [8.527, 10.787, 9.595], [11.079, 1.258, 10.923], [6.369, 2.134, 3.204], [8.251, 3.66, 3.225], [2.599, 7.19, 3.621], [10.463, 10.535, 11.479], [0.772, 11.067, 1.925]], "Si": [[7.014, 10.979, 8.956], [4.983, 4.495, 3.599], [2.899, 9.988, 8.006], [5.015, 5.001, 11.295], [5.535, 6.437, 5.09], [2.882, 4.097, 0.126], [0.206, 9.844, 6.681], [1.227, 3.771, 3.211], [4.705, 1.241, 8.916], [10.898, 5.932, 4.576], [6.426, 8.524, 11.247], [1.975, 3.246, 7.929], [10.857, 4.197, 1.936], [3.321, 3.32, 2.26], [6.127, 8.968, 8.342], [7.141, 4.358, 2.499], [10.961, 7.332, 8.742], [8.815, 10.835, 6.516], [8.213, 3.987, 9.903], [10.511, 4.141, 9.74], [7.376, 2.13, 7.367], [10.907, 6.599, 11.387], [9.304, 7.864, 1.474], [1.392, 5.316, 8.792], [4.441, 11.49, 3.53], [6.808, 3.496, 0.268], [4.186, 1.012, 1.323], [7.054, 8.055, 4.208], [3.294, 9.493, 1.87], [9.202, 4.274, 5.39], [7.03, 1.565, 4.406], [10.748, 8.006, 5.619], [9.937, 10.019, 9.182], [4.578, 8.274, 6.401], [0.507, 4.444, 11.466], [6.231, 1.152, 0.186], [1.073, 9.44, 10.808], [3.899, 7.473, 9.391], [1.03, 2.522, 5.126], [1.51, 7.329, 1.435], [2.89, 9.433, 5.133], [1.997, 6.67, 10.638], [6.2, 10.512, 1.26], [8.589, 7.637, 10.758], [5.45, 6.954, 1.117], [7.107, 4.802, 6.047], [11.011, 6.514, 2.343], [7.287, 5.47, 8.322], [1.855, 7.092, 7.097], [2.578, 0.697, 6.738], [1.586, 5.188, 5.459], [5.628, 11.042, 6.583], [4.305, 3.851, 7.656], [7.477, 6.681, 2.324], [4.312, 10.393, 10.52], [8.52, 8.528, 5.953], [3.313, 2.013, 10.753], [5.085, 5.532, 9.044], [11.133, 1.112, 8.39], [10.658, 4.11, 7.182], [1.756, 0.665, 9.807], [3.668, 3.757, 5.407], [6.84, 10.44, 3.622], [7.997, 7.664, 8.019]]}}, "structure_relaxed_by_dft": {"cubic_cell_side_angstrom": 11.502, "positions_angstrom": {"C": [[10.135, 2.72, 8.349], [10.289, 1.204, 2.527], [7.266, 0.173, 7.278], [5.074, 8.737, 9.991], [4.101, 7.742, 2.217], [3.29, 8.182, 7.789], [1.558, 9.188, 1.152], [11.39, 0.544, 10.182], [8.99, 0.451, 2.413], [7.6, 2.911, 5.675], [4.101, 11.452, 7.634], [10.369, 10.951, 7.61], [2.863, 2.005, 5.38], [10.981, 5.495, 8.438], [5.716, 0.14, 4.792], [3.219, 10.137, 3.608], [9.279, 0.048, 4.868], [5.763, 0.203, 10.095], [8.624, 2.455, 8.732], [0.387, 7.739, 10.292], [9.345, 8.274, 9.126], [5.509, 2.411, 7.772], [0.235, 8.082, 7.222], [4.348, 10.553, 0.872], [2.892, 6.91, 2.658], [0.851, 3.769, 6.444], [8.259, 0.261, 3.749], [2.424, 10.381, 9.818], [11.006, 10.604, 10.562], [1.896, 10.498, 6.45], [1.475, 1.451, 8.087], [0.625, 10.042, 2.056]], "H": [[8.345, 0.974, 1.701], [0.649, 9.724, 3.103], [10.072, 10.865, 4.525], [4.696, 7.981, 3.118], [10.72, 1.401, 1.541], [11.042, 0.679, 3.115], [9.173, 10.956, 1.973], [9.784, 1.002, 5.072], [8.6, 1.57, 9.398], [11.082, 9.991, 1.748], [3.074, 5.83, 2.683], [10.118, 2.17, 3.009], [3.179, 1.515, 4.44], [5.194, 1.955, 6.81], [0.163, 1.344, 5.204], [8.464, 10.785, 9.64], [11.028, 1.294, 10.894], [6.355, 2.199, 3.201], [8.297, 3.643, 3.224], [2.579, 7.191, 3.675], [10.412, 10.564, 11.486], [0.938, 11.092, 2.033]], "Si": [[6.972, 10.924, 8.942], [5.021, 4.56, 3.612], [2.876, 10.003, 8.027], [5.051, 4.971, 11.302], [5.568, 6.504, 5.15], [2.967, 3.993, 0.103], [0.18, 9.877, 6.677], [1.293, 3.714, 3.126], [4.709, 1.194, 8.948], [10.947, 6.0, 4.449], [6.424, 8.449, 11.31], [1.941, 3.279, 7.934], [11.019, 4.192, 1.778], [3.429, 3.306, 2.245], [6.108, 8.873, 8.431], [7.231, 4.407, 2.494], [10.952, 7.357, 8.701], [8.779, 10.835, 6.508], [8.253, 3.953, 9.918], [10.554, 4.166, 9.71], [7.347, 2.096, 7.373], [10.699, 6.602, 11.317], [9.303, 8.109, 1.533], [1.375, 5.414, 8.653], [4.382, 11.457, 3.54], [6.847, 3.464, 0.288], [4.217, 0.98, 1.369], [7.081, 8.082, 4.193], [3.302, 9.449, 1.889], [9.175, 4.362, 5.386], [7.003, 1.581, 4.392], [10.74, 8.049, 5.575], [9.902, 10.022, 9.178], [4.66, 8.371, 6.463], [0.681, 4.456, 11.321], [6.253, 1.098, 0.217], [1.027, 9.436, 10.823], [3.846, 7.431, 9.417], [1.068, 2.52, 5.084], [1.526, 7.314, 1.46], [2.767, 9.321, 5.163], [1.904, 6.66, 10.658], [6.223, 10.464, 1.265], [8.6, 7.62, 10.767], [5.46, 6.891, 1.184], [7.073, 4.801, 6.08], [10.971, 6.551, 2.205], [7.296, 5.451, 8.359], [1.885, 7.224, 6.894], [2.584, 0.713, 6.745], [1.601, 5.184, 5.389], [5.569, 10.994, 6.536], [4.274, 3.835, 7.694], [7.557, 6.718, 2.313], [4.286, 10.345, 10.552], [8.519, 8.52, 5.965], [3.32, 1.889, 10.817], [5.083, 5.521, 9.052], [11.111, 1.126, 8.363], [10.653, 4.111, 7.143], [1.728, 0.67, 9.812], [3.707, 3.788, 5.422], [6.822, 10.446, 3.612], [7.982, 7.638, 8.012]]}}, "run_times": ["melt and quenches on learned NEPs in LAMMPS, and an anneal on PET-MAD-S 1.6, 6 runs (115 to 118 atoms): 3,533 to 3,775 s each on 4 vCPUs (Intel Xeon).", "r²SCAN+rVV10 relaxation in VASP, 6 runs (115 to 118 atoms): 389 to 683 s each on 16 vCPUs (AMD EPYC, Intel Xeon).", "r²SCAN response to a field in VASP, 4 runs (115 to 118 atoms): 1,669 to 3,164 s each on 16 vCPUs (AMD EPYC).", "r²SCAN+rVV10 force constants in VASP, 4 runs (115 to 118 atoms): 398 to 595 s each on 16 vCPUs (AMD EPYC).", "r²SCAN+rVV10 elastic constants in VASP, 6 runs (115 to 118 atoms): 633 to 1,071 s each on 16 vCPUs (AMD EPYC, Intel Xeon).", "HSE06 levels in VASP, 4 runs (115 to 118 atoms): 100 to 148 s each on 16 vCPUs (AMD EPYC).", "r²SCAN optical spectrum in VASP, 4 runs (115 to 118 atoms): 364 to 480 s each on 16 vCPUs (AMD EPYC, Intel Xeon)."]}